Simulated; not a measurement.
{"formula": "Cs2SnIBr5", "space_group": "I4mm", "property": "spin–orbit splittings at the band edges", "method": {"name": "r²SCAN with spin–orbit coupling", "program": "dft", "known_error": "In our tests on 11 semiconductors with no atom heavier than tellurium, r²SCAN's split-off energies were typically 5% under the measured ones (in Carrier and Wei, arXiv:cond-mat/0403409), while its gaps are usually too narrow, and its spin splittings have had only one test against measurement (Sakano et al., arXiv:1205.3005)."}, "notes": ["The bands, and so the gap, were made self-consistent with spin–orbit coupling, with no atom moved.", "The remaining notes are on the crystal's structure and ground state.", "The gap of a halide in r²SCAN+rVV10 is typically 25 to 35% too narrow, by our tests.", "With spin–orbit coupling a gap in r²SCAN+rVV10 is usually too narrow, so it needn't be nearer the real one than the gap without."], "values": {"r²SCAN_gap_without_the_coupling_eV": 1.2, "r²SCAN_gap_with_the_coupling_eV": 1.01, "valence_top_at": "Γ", "conduction_bottom_at": "Γ", "valence_spin_splitting_meV": 0, "valence_spin_splitting_coefficient_α_eV_Å": 0.05, "conduction_spin_splitting_meV": 0, "conduction_spin_splitting_coefficient_α_eV_Å": 0.11}, "measured": ["Measured on Cs2SnIBr5 (alloy, Fm-3m): band gap 2.36 eV (film, optical absorption edge).", "Measured on Cs2SnIBr5 (alloy, Fm-3m): optical gap 2.36 eV (film, UV-vis-NIR absorption edge)."], "structure": {"cell": {"a": 7.784, "c": 10.842}, "sites": [["Cs", "4b", 0, 0.5, 0], ["Sn", "2a", 0, 0, 0.2497], ["I", "2a", 0, 0, 0.511], ["Br", "2a", 0, 0, 0.008], ["Br", "8c", 0.2392, 0.2392, 0.2501]], "relaxed_in": "r²SCAN+rVV10", "starting_structure": "a calculated one from the Alexandria database"}, "ground_state": {"method": "r²SCAN+rVV10", "program": "dft", "energy_above_hull_meV_per_atom": 7, "magnetic_order": "none"}, "notes_on_the_results": {"notes": ["Without the coupling, neither edge is a threefold level that lies clear of the other bands, so no split-off energy is given.", "Spins at the valence edge: the band's two branches lie within 1 meV of each other. Near Γ they part by 2αk, with a linear coefficient α of 0.05 eV Å across [0 0 1] and next to nothing along it. The two branches carry next to no spin.", "Spins at the conduction edge: the band's two branches lie within 1 meV of each other. Near Γ they part by 2αk, with a linear coefficient α of 0.11 eV Å across [0 0 1] and next to nothing along it. The spins circle round the point at right angles to k, in Rashba's pattern. Their component along any one axis makes up at most 50% of their squared length, with each direction of k weighted by its splitting squared. Rashba's pattern makes up 100% of the spins' squared length, with the same weights."]}, "run_times": {"this_property": ["r²SCAN single point, 2 runs (9 atoms): 8 s (3×3×3 k-mesh) and 13 s (5×5×5 k-mesh) on 4 vCPUs (Intel Xeon).", "r²SCAN single point with band energies, 2 runs (9 atoms, 3×3×3 k-mesh): 10 s (bands at 10 k-points) and 16 s (bands at 37 k-points) on 4 vCPUs (Intel Xeon).", "r²SCAN+SOC single point with band energies (9 atoms, 3×3×3 k-mesh, with a search for the band edges over many further k-points): 53 s on 16 vCPUs (Intel Xeon).", "Together these used 17 vCPU-minutes."]}}